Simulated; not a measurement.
{"formula": "Pt2ZnSi2", "space_group": "C2/m", "property": "Bader charges", "method": {"name": "r²SCAN, with Bader's analysis of the density", "program": "our DFT code", "known_error": "In our tests on over 100 crystals, our DFT code's and VASP's mean charges of an element differed by 0.01 e in the median, and by about 0.3 e at most, in perchlorates, where our DFT code's match a calculation with all the electrons."}, "notes": ["A Bader charge is not an oxidation state: in a salt it's usually smaller, and in an alloy it also counts how the atoms share the space.", "Our own script averages the atoms' charges, and gives any maximum of the density on a bond between two like atoms of a non-metal or metalloid to those atoms.", "Electrons between the atoms, as in an electride, count as an atom's unless the density has a maximum there.", "The values leave out spin–orbit coupling."], "values": {"mean_charges_e": {"Pt": -1.24, "Zn": 0.6, "Si": 0.94}, "mean_basin_volumes_Å3": {"Pt": 21.4, "Zn": 13.4, "Si": 12.0}}, "structure": {"cell": {"a": 5.482, "b": 6.839, "c": 4.506, "beta": 108.14}, "sites": [["Pt", "4g", 0, 0.205, 0], ["Zn", "2c", 0, 0, 0.5], ["Si", "4i", 0.386, 0, 0.2263]], "relaxed_in": "r²SCAN", "starting_structure": "a calculated one from the Alexandria database"}, "ground_state": {"method": "r²SCAN", "program": "our DFT code", "energy_above_hull_meV_per_atom": 51, "magnetic_order": "none"}, "run_times": {"this_property": ["Our DFT code, r²SCAN single point with Bader charges (5 atoms, 1,080 k-points): 31 s on 4 vCPUs (AMD EPYC)."]}}